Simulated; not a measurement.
{"formula": "Ti2WPd", "space_group": "P4/mmm", "property": "optical response and colour of a metal", "method": {"name": "r²SCAN", "program": "dft", "known_error": "In our tests on 21 metals, its reflectance near 633 nm missed the measured one by 4 percentage points in the median, but by 19 to 28 in copper, TiN and AuAl₂, and in an earlier test by 38 in VN."}, "notes": ["The spectrum is that of independent particles, without local fields or spin–orbit coupling. The free electrons' damping isn't calculated, but taken as 0.1 eV. The transitions between bands are smeared by 0.1 eV, and their lifetimes, which would smooth peaks and dips, are left out.", "A reflectance is a flat surface's at normal incidence, and the colour is that of its mirror reflection in daylight. They and ε are means over polarisations. The film is free-standing and has that mean ε, and the sunlight is AM1.5G. The sphere is far smaller than the wavelength, and a value for a range is a mean over photon energy. The dip is the lowest clear local minimum from 390 to 750 nm, and its place is only rough.", "The lowest plasmon is taken as the first energy at which ε₁ rises through zero with an ε₂ under 2, or under 5 if that zero is sharp. The strongest peak of energy loss can lie far higher. Over 8 eV ε₁ often grazes zero, so the plasmon can be many eV wide, and another zero could have counted. Its energy hasn't been tested against measurement."], "values": {"unscreened_plasma_energy_of_free_electrons_eV": 4.96, "least_unscreened_plasma_energy_over_polarisations_eV": 4.29, "polarisation_of_plasmon_and_onset": "along c", "lowest_plasmon_eV": 13.84, "interband_onset_eV": null, "reflectance_percent": {"450 nm": 60, "550 nm": 67, "633 nm": 66, "650 nm": 65}, "permittivity_at_633_nm": {"ε1": -3.0, "ε2": 42}, "dip_in_reflectance": {"wavelength_nm": 390, "reflectance_percent": 50}, "interband_ε2": {"0.5 eV": 58, "0.75 eV": 48, "1 eV": 39, "1.25 eV": 37, "1.5 eV": 35, "2 eV": 41, "3 eV": 14, "5 eV": 11}, "plasmonic_quality_−ε1/ε2_at_633_nm": 0.07, "colour_CIELAB": {"L*": 85, "a*": -3, "b*": 6, "C*": 7}, "sunlight_absorbed_by_an_opaque_piece_percent": 36, "daylight_through_a_10_nm_film_percent": 12, "width_of_hyperbolic_range_eV": 0.0, "absorption_of_a_small_sphere_in_water_um2_per_um3": {"400 to 700 nm": 12, "700 to 1350 nm": 3.7}, "mean_interband_ε2_from_800_to_2500_nm": 42}, "structure": {"cell": {"a": 4.423, "c": 3.177}, "sites": [["Ti", "2e", 0, 0.5, 0.5], ["W", "1a", 0, 0, 0], ["Pd", "1c", 0.5, 0.5, 0]], "relaxed_in": "r²SCAN", "starting_structure": "a calculated one from the Alexandria database"}, "ground_state": {"method": "r²SCAN", "program": "dft", "energy_above_hull_meV_per_atom": 66, "magnetic_order": "none"}, "notes_on_the_results": {"notes": ["The free electrons' plasma energy is 4.96 eV (4.3 across c and 6.1 along c). The plasmon is given for light polarised along c, where the crystal conducts best. That polarisation's ε₁ first rises through zero at 1.38 eV, but with an ε₂ of 32 that is too damped to count as a plasmon. The lowest zero that is sharp, or has little loss, is the plasmon at 13.84 eV.", "For light polarised along c, the ε₂ of the transitions between bands is already over 1 at 0.3 eV, the lowest energy that is looked at, so no onset is given. A clear window, in which it stays under 1 just above the plasmon, is looked for only where the plasmon lies under 5 eV.", "At 633 nm, by axis, ε is −5.0 + 42i across c and 1.1 + 44i along c.", "The absorption of a small sphere of it in water has no strong, clear peak between 0.5 and 5 eV, but rises to 46 μm² per μm³ by 5 eV. The sphere's plasmon needs ε₁ near −3.5 and a small ε₂.", "From 3.10 eV to 3.45 eV, ε₁ is negative for one polarisation and positive for another, and that is the widest of several such stretches. But to count as hyperbolic it has to be larger in size than ε₂ in both, and no such range is 0.05 eV wide. Within that stretch it comes nearest at 3.22 eV, where ε is 0.86 + 16i across c and −3.1 + 14i along c.", "The remaining notes are on the crystal's structure and ground state.", "The crystal lies 66 meV per atom above another structure of this formula, one from OQMD in space group P4/mmm too but with its atoms arranged differently."]}, "run_times": {"this_property": ["r²SCAN single point with independent-particle optics (4 atoms, 882 k-points, 441-point k-mesh for the optics, 70 bands, k·p interpolation between the k-points): 23 s on 4 vCPUs (AMD EPYC)."]}}